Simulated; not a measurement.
{"material": "amorphous Si₀.₉Lu₀.₁O₁.₉₅ on Si", "family": "amorphous insulators on silicon, germanium and other cubic channels", "design": {"channel": "Si", "host": "Si", "guest": "Lu", "share": 0.1, "nitrogen": 0}, "what": "one periodic stack of amorphous Si₀.₉Lu₀.₁O₁.₉₅ and Si(001), with two interfaces", "formula": "Lu4O98Si126", "method": "A stack is periodic, with two abrupt interfaces on Si(001), and has no native oxide, interlayer, hydrogen or fixed charge. The insulator has just enough extra anions to take the electrons of the faces' cut bonds. The insulator was melted and quenched between the faces by the learned potential PET-MAD, with every mass set to 25 u, under restraints that keep the channel whole, its back bonds free of anions, the anions apart and the film unpolarised. Then r²SCAN relaxed it for up to about eight steps at one k-point, with the channel's inner planes held, and lined up the two sides by the potentials at their atoms. The insulator's edges are medians over 6 cells of the glass alone, which PET-MAD quenched and r²SCAN relaxed. They are from PBE0 with 1/ε∞ of exact exchange, in one snapshot of PET-MAD's zero-point and 300 K vibrations. The channel's edges are HSE06's at r²SCAN's lattice, with the valence edge raised as spin–orbit coupling raises r²SCAN's. The code is our DFT code, but for the channel's lattice and spin–orbit shift and the glass's ε∞, which are VASP's.", "check_against_measurements": {"summary": "This method failed its check, against internal photoemission from one group on 12 channels and photoemission from seven groups on silicon. Between channels, a change in the insulator's conduction edge over the channel's valence edge was 0.68 eV off (root mean square), where 0.5 was allowed and predicting no change gives 0.70. A change of insulator was 0.69 eV off for electrons, against 0.64, and 0.87 for holes, against 0.92. Without silica, both were about twice as far off as predicting no change. Against internal photoemission, the conduction edges of insulators other than silica lay 0.5 eV too low on silicon, on average, and 0.5 eV too high on germanium. Barriers for holes were 0.7 eV too high on average, and Al₂O₃'s and HfO₂'s on silicon 0.9 to 2.3 eV too high. Nine of the alloy channels weren't compared, SiGe among them. The channel's gap, which the barrier for electrons subtracts, is unchecked, as are the density, the permittivity and the bonds.", "properties": {}}, "caveats": ["The potential feels no long-range field, and it sets where the ions near the interface end up, and so the interface's dipole. Melting eight pairs again in r²SCAN moved their mean barriers by up to 0.7 eV, and the standard errors leave that out.", "A stack has a gap if r²SCAN gives it over 0.3 eV at its one k-point. The others are averaged in, and the mean is unsound if they are the majority.", "By our own rule, a cell is partly crystallised if its cations' strongest Bragg peak is over half a perfect crystal's. Glassy ones have 0.15 to 0.4 of it, and some lie between.", "The hybrid's gaps of these glasses can miss those of real films by about 2 eV either way. Silica's is 9.9 eV against a measured 8.9 (Afanas'ev and Stesmans, 2000)."], "against_photoemission": "This very pair wasn't compared. In the check's SiO₂ on Si, the insulator's conduction edge over the channel's valence edge is 0.11 eV below the median of 3 series of measurements (whose values span 0.2 eV), and the barrier for holes is 1.13 eV above the median of 5 series of measurements (whose values span 0.5 eV). This design may miss by another amount.", "this_stack": {"electron_barrier_ev": 2.56, "hole_barrier_ev": 5.231, "r2scan_gap_at_one_k_point_ev": 1.271}, "mean_of_all_stacks": {"electron_barrier_ev": 2.852, "hole_barrier_ev": 4.941, "percent_with_a_gap": 90.0}, "partly_crystallised": false, "strongest_bragg_peak_of_the_cations": 0.168, "mean_atom_of_the_channel_faces": {"bonds_to_insulator_anions": 2.0, "bonds_to_insulator_cations": 0.062, "bonds_along_the_face": 0.0, "share_with_under_four_bonds": 0.0}, "largest_force_left_ev_angstrom": 0.117, "quench_ps": 13.8, "structure_from_learned_potential": {"lattice_angstrom": [[10.88, 0.0, 0.0], [0.0, 10.88, 0.0], [0.0, 0.0, 31.503]], "sites_fractional": [["Si", 0.0203, 0.039, 0.4273], ["Si", 0.2364, 0.241, 0.4314], ["Si", 0.9854, 0.4938, 0.43], ["Si", 0.2792, 0.7614, 0.4256], ["Si", 0.4501, 0.9972, 0.4397], ["Si", 0.7736, 0.2919, 0.4402], ["Si", 0.4748, 0.495, 0.4194], ["Si", 0.7528, 0.7588, 0.4294], ["Si", 0.1252, 0.3807, 0.389], ["Si", 0.3726, 0.1322, 0.3879], ["Si", 0.1195, 0.8733, 0.3913], ["Si", 0.3807, 0.6373, 0.3767], ["Si", 0.6283, 0.3735, 0.3908], ["Si", 0.8662, 0.1408, 0.3908], ["Si", 0.6173, 0.8937, 0.3952], ["Si", 0.8703, 0.6271, 0.3868], ["Si", 0.9992, 0.2545, 0.3459], ["Si", 0.2484, 0.9985, 0.3463], ["Si", 0.0, 0.7505, 0.3457], ["Si", 0.2478, 0.5005, 0.3434], ["Si", 0.504, 0.25, 0.3461], ["Si", 0.7471, 0.0058, 0.3484], ["Si", 0.5139, 0.7669, 0.3436], ["Si", 0.7474, 0.499, 0.3453], ["Si", 0.125, 0.125, 0.3022], ["Si", 0.375, 0.375, 0.3022], ["Si", 0.125, 0.625, 0.3022], ["Si", 0.375, 0.875, 0.3022], ["Si", 0.625, 0.125, 0.3022], ["Si", 0.875, 0.375, 0.3022], ["Si", 0.625, 0.625, 0.3022], ["Si", 0.875, 0.875, 0.3022], ["Si", 0.0, 0.0, 0.259], ["Si", 0.25, 0.25, 0.259], ["Si", 0.0, 0.5, 0.259], ["Si", 0.25, 0.75, 0.259], ["Si", 0.5, 0.0, 0.259], ["Si", 0.75, 0.25, 0.259], ["Si", 0.5, 0.5, 0.259], ["Si", 0.75, 0.75, 0.259], ["Si", 0.125, 0.375, 0.2158], ["Si", 0.375, 0.125, 0.2158], ["Si", 0.125, 0.875, 0.2158], ["Si", 0.375, 0.625, 0.2158], ["Si", 0.625, 0.375, 0.2158], ["Si", 0.875, 0.125, 0.2158], ["Si", 0.625, 0.875, 0.2158], ["Si", 0.875, 0.625, 0.2158], ["Si", 0.0, 0.25, 0.1727], ["Si", 0.25, 0.0, 0.1727], ["Si", 0.0, 0.75, 0.1727], ["Si", 0.25, 0.5, 0.1727], ["Si", 0.5, 0.25, 0.1727], ["Si", 0.75, 0.0, 0.1727], ["Si", 0.5, 0.75, 0.1727], ["Si", 0.75, 0.5, 0.1727], ["Si", 0.125, 0.125, 0.1295], ["Si", 0.375, 0.375, 0.1295], ["Si", 0.125, 0.625, 0.1295], ["Si", 0.375, 0.875, 0.1295], ["Si", 0.625, 0.125, 0.1295], ["Si", 0.875, 0.375, 0.1295], ["Si", 0.625, 0.625, 0.1295], ["Si", 0.875, 0.875, 0.1295], ["Si", 0.9993, 0.0018, 0.0854], ["Si", 0.2554, 0.2463, 0.0845], ["Si", 0.0049, 0.4937, 0.0872], ["Si", 0.2552, 0.751, 0.0852], ["Si", 0.4996, 0.996, 0.0835], ["Si", 0.7589, 0.2412, 0.086], ["Si", 0.4994, 0.4953, 0.0878], ["Si", 0.7494, 0.7523, 0.0869], ["Si", 0.126, 0.3679, 0.0417], ["Si", 0.3777, 0.1219, 0.0381], ["Si", 0.1322, 0.8857, 0.0434], ["Si", 0.3817, 0.6183, 0.0428], ["Si", 0.6231, 0.3628, 0.0482], ["Si", 0.8794, 0.1198, 0.0371], ["Si", 0.627, 0.8686, 0.0396], ["Si", 0.8799, 0.625, 0.0482], ["Si", 0.0192, 0.2379, 0.9936], ["Si", 0.2248, 0.0278, 0.9938], ["Si", 0.0295, 0.7293, 0.0085], ["Si", 0.2333, 0.5149, 0.0019], ["Si", 0.5404, 0.2178, 0.9995], ["Si", 0.7402, 0.0004, 0.9943], ["Si", 0.5323, 0.7087, 0.9992], ["Si", 0.7354, 0.5073, 0.0123], ["O", 0.766, 0.936, 0.598], ["Si", 0.6603, 0.7115, 0.7194], ["O", 0.147, 0.6356, 0.7259], ["O", 0.3745, 0.5995, 0.8906], ["Si", 0.6708, 0.6386, 0.5159], ["Si", 0.6627, 0.4906, 0.7754], ["Si", 0.1408, 0.4278, 0.6577], ["O", 0.5042, 0.4729, 0.6235], ["O", 0.5412, 0.9763, 0.83], ["Si", 0.1205, 0.0908, 0.57], ["O", 0.9744, 0.3037, 0.9483], ["Si", 0.4403, 0.8702, 0.8415], ["O", 0.7309, 0.314, 0.5725], ["O", 0.5908, 0.7049, 0.6162], ["O", 0.7675, 0.9587, 0.516], ["O", 0.3384, 0.4365, 0.4384], ["Si", 0.3282, 0.1369, 0.5155], ["O", 0.0543, 0.5515, 0.6554], ["O", 0.1767, 0.1946, 0.8473], ["Si", 0.7348, 0.2805, 0.7089], ["O", 0.5162, 0.4633, 0.7773], ["Si", 0.2687, 0.5515, 0.7257], ["O", 0.3048, 0.8623, 0.7342], ["O", 0.9387, 0.3657, 0.6083], ["O", 0.3865, 0.6393, 0.7284], ["Si", 0.3421, 0.5415, 0.4771], ["Si", 0.6711, 0.3652, 0.5279], ["Si", 0.054, 0.3546, 0.5778], ["O", 0.5576, 0.3546, 0.8755], ["O", 0.9963, 0.762, 0.9599], ["O", 0.0763, 0.2255, 0.5561], ["O", 0.7151, 0.1388, 0.8184], ["Si", 0.2833, 0.297, 0.858], ["Si", 0.3003, 0.0084, 0.7368], ["Si", 0.9939, 0.6797, 0.917], ["O", 0.9338, 0.9635, 0.7401], ["O", 0.7501, 0.7382, 0.5442], ["O", 0.6311, 0.6029, 0.6858], ["O", 0.7284, 0.5031, 0.5187], ["Si", 0.5103, 0.7457, 0.5761], ["O", 0.363, 0.2249, 0.8936], ["O", 0.2217, 0.4249, 0.8727], ["O", 0.9439, 0.5421, 0.9254], ["O", 0.3918, 0.1783, 0.658], ["Si", 0.6705, 0.4509, 0.8723], ["O", 0.1721, 0.8654, 0.5806], ["O", 0.0825, 0.3099, 0.6792], ["Si", 0.9085, 0.9349, 0.6111], ["Si", 0.4633, 0.1894, 0.7045], ["Lu", 0.014, 0.1504, 0.7043], ["O", 0.5095, 0.281, 0.9539], ["O", 0.11, 0.6568, 0.5496], ["O", 0.5604, 0.8797, 0.5598], ["O", 0.256, 0.4869, 0.9515], ["O", 0.9885, 0.0244, 0.5806], ["Si", 0.2869, 0.0743, 0.6497], ["Si", 0.8959, 0.876, 0.7021], ["O", 0.0312, 0.4401, 0.5374], ["Si", 0.7089, 0.88, 0.5549], ["O", 0.0556, 0.5615, 0.4702], ["Si", 0.5027, 0.6675, 0.9032], ["O", 0.7687, 0.9625, 0.8689], ["O", 0.9881, 0.7682, 0.6897], ["O", 0.3394, 0.9409, 0.6359], ["O", 0.5198, 0.7846, 0.8736], ["Lu", 0.1741, 0.0102, 0.8919], ["O", 0.7431, 0.5169, 0.6182], ["O", 0.0449, 0.1909, 0.7706], ["O", 0.765, 0.8091, 0.7047], ["O", 0.2688, 0.6697, 0.4677], ["O", 0.6931, 0.6321, 0.7619], ["O", 0.4302, 0.0562, 0.4875], ["O", 0.3725, 0.2004, 0.5584], ["O", 0.9906, 0.8389, 0.5204], ["O", 0.7215, 0.3972, 0.7406], ["O", 0.177, 0.3966, 0.6064], ["O", 0.1339, 0.6485, 0.8991], ["O", 0.2648, 0.9714, 0.9496], ["O", 0.4012, 0.2941, 0.7328], ["O", 0.773, 0.3125, 0.6603], ["O", 0.7901, 0.4219, 0.975], ["O", 0.3685, 0.872, 0.4412], ["Si", 0.611, 0.5676, 0.6363], ["O", 0.9163, 0.9756, 0.6609], ["O", 0.6063, 0.2093, 0.7011], ["Si", 0.4158, 0.7715, 0.7495], ["O", 0.2779, 0.2403, 0.4815], ["O", 0.3116, 0.9205, 0.8578], ["O", 0.9591, 0.7957, 0.6017], ["O", 0.2669, 0.473, 0.6813], ["O", 0.6826, 0.688, 0.4676], ["O", 0.5468, 0.804, 0.7284], ["O", 0.2504, 0.0681, 0.7794], ["Lu", 0.3959, 0.3819, 0.5776], ["O", 0.8635, 0.8414, 0.4502], ["Si", 0.3945, 0.3814, 0.7741], ["O", 0.786, 0.9323, 0.9509], ["O", 0.835, 0.1877, 0.7282], ["Si", 0.6527, 0.0509, 0.853], ["O", 0.7906, 0.3871, 0.8941], ["O", 0.2631, 0.4949, 0.5185], ["O", 0.7112, 0.4733, 0.8234], ["Si", 0.5097, 0.2418, 0.9043], ["O", 0.7155, 0.2768, 0.4877], ["O", 0.5904, 0.122, 0.8937], ["Si", 0.2718, 0.8212, 0.6158], ["O", 0.6389, 0.1104, 0.9862], ["O", 0.0424, 0.0195, 0.8258], ["O", 0.212, 0.0569, 0.6962], ["O", 0.8996, 0.7681, 0.8906], ["O", 0.4892, 0.5581, 0.4679], ["O", 0.3683, 0.3056, 0.8165], ["O", 0.1812, 0.1113, 0.6171], ["Si", 0.096, 0.6765, 0.6797], ["Si", 0.8784, 0.4125, 0.9345], ["Si", 0.8944, 0.9182, 0.4928], ["Si", 0.1141, 0.5442, 0.517], ["O", 0.1316, 0.6229, 0.0018], ["O", 0.6196, 0.5749, 0.8957], ["O", 0.2726, 0.4639, 0.7667], ["O", 0.1262, 0.1388, 0.9802], ["O", 0.5328, 0.6499, 0.5373], ["O", 0.5264, 0.3775, 0.5309], ["O", 0.969, 0.0356, 0.4764], ["O", 0.1354, 0.1295, 0.4308], ["O", 0.8859, 0.3904, 0.4456], ["O", 0.6424, 0.6089, 0.9927], ["Si", 0.7918, 0.3773, 0.6147], ["O", 0.2106, 0.0493, 0.5313], ["O", 0.4868, 0.7239, 0.9506], ["O", 0.4364, 0.0578, 0.7265], ["O", 0.2038, 0.7417, 0.6516], ["O", 0.3679, 0.7413, 0.5887], ["Lu", 0.8771, 0.0814, 0.7912], ["Si", 0.1306, 0.1185, 0.8044], ["Si", 0.865, 0.9135, 0.9058], ["O", 0.4211, 0.7801, 0.7999], ["Si", 0.2428, 0.5441, 0.9039], ["Si", 0.0555, 0.7878, 0.5623], ["O", 0.9923, 0.9835, 0.9098]]}, "structure_after_r2scan": {"lattice_angstrom": [[10.88, 0.0, 0.0], [0.0, 10.88, 0.0], [0.0, 0.0, 31.503]], "sites_fractional": [["Si", 0.02, 0.038, 0.427], ["Si", 0.2349, 0.2378, 0.4311], ["Si", 0.984, 0.4915, 0.4291], ["Si", 0.2776, 0.7633, 0.4257], ["Si", 0.4492, 0.9954, 0.4394], ["Si", 0.7756, 0.2896, 0.4389], ["Si", 0.4743, 0.4967, 0.4196], ["Si", 0.7513, 0.7542, 0.4296], ["Si", 0.1259, 0.3804, 0.3893], ["Si", 0.3724, 0.131, 0.388], ["Si", 0.118, 0.8726, 0.3913], ["Si", 0.3801, 0.639, 0.3769], ["Si", 0.6274, 0.3733, 0.3914], ["Si", 0.8675, 0.1401, 0.3902], ["Si", 0.6174, 0.8924, 0.3963], ["Si", 0.869, 0.6256, 0.3866], ["Si", 0.0, 0.2551, 0.3455], ["Si", 0.2478, 0.9975, 0.3462], ["Si", 0.9994, 0.7498, 0.3455], ["Si", 0.2482, 0.5004, 0.3434], ["Si", 0.5034, 0.2495, 0.346], ["Si", 0.7473, 0.0046, 0.3482], ["Si", 0.514, 0.7674, 0.3436], ["Si", 0.7466, 0.4977, 0.345], ["Si", 0.125, 0.125, 0.3022], ["Si", 0.375, 0.375, 0.3022], ["Si", 0.125, 0.625, 0.3022], ["Si", 0.375, 0.875, 0.3022], ["Si", 0.625, 0.125, 0.3022], ["Si", 0.875, 0.375, 0.3022], ["Si", 0.625, 0.625, 0.3022], ["Si", 0.875, 0.875, 0.3022], ["Si", 0.0, 0.0, 0.259], ["Si", 0.25, 0.25, 0.259], ["Si", 0.0, 0.5, 0.259], ["Si", 0.25, 0.75, 0.259], ["Si", 0.5, 0.0, 0.259], ["Si", 0.75, 0.25, 0.259], ["Si", 0.5, 0.5, 0.259], ["Si", 0.75, 0.75, 0.259], ["Si", 0.125, 0.375, 0.2158], ["Si", 0.375, 0.125, 0.2158], ["Si", 0.125, 0.875, 0.2158], ["Si", 0.375, 0.625, 0.2158], ["Si", 0.625, 0.375, 0.2158], ["Si", 0.875, 0.125, 0.2158], ["Si", 0.625, 0.875, 0.2158], ["Si", 0.875, 0.625, 0.2158], ["Si", 0.0, 0.25, 0.1727], ["Si", 0.25, 0.0, 0.1727], ["Si", 0.0, 0.75, 0.1727], ["Si", 0.25, 0.5, 0.1727], ["Si", 0.5, 0.25, 0.1727], ["Si", 0.75, 0.0, 0.1727], ["Si", 0.5, 0.75, 0.1727], ["Si", 0.75, 0.5, 0.1727], ["Si", 0.125, 0.125, 0.1295], ["Si", 0.375, 0.375, 0.1295], ["Si", 0.125, 0.625, 0.1295], ["Si", 0.375, 0.875, 0.1295], ["Si", 0.625, 0.125, 0.1295], ["Si", 0.875, 0.375, 0.1295], ["Si", 0.625, 0.625, 0.1295], ["Si", 0.875, 0.875, 0.1295], ["Si", 0.9999, 0.0009, 0.086], ["Si", 0.2561, 0.2447, 0.085], ["Si", 0.005, 0.4934, 0.0876], ["Si", 0.2558, 0.7494, 0.0856], ["Si", 0.5004, 0.9945, 0.084], ["Si", 0.7586, 0.2406, 0.0865], ["Si", 0.4996, 0.4947, 0.0884], ["Si", 0.7501, 0.7503, 0.0869], ["Si", 0.1247, 0.3649, 0.0428], ["Si", 0.3774, 0.1193, 0.0386], ["Si", 0.1312, 0.8829, 0.0443], ["Si", 0.3811, 0.6158, 0.0433], ["Si", 0.6205, 0.3601, 0.0491], ["Si", 0.8786, 0.1177, 0.0383], ["Si", 0.6246, 0.8645, 0.04], ["Si", 0.8788, 0.6216, 0.048], ["Si", 0.0191, 0.2328, 0.9957], ["Si", 0.224, 0.0229, 0.9957], ["Si", 0.0302, 0.7258, 0.0097], ["Si", 0.2322, 0.5105, 0.0035], ["Si", 0.5406, 0.2137, 0.0006], ["Si", 0.7401, 0.9966, 0.9966], ["Si", 0.5314, 0.703, 0.9997], ["Si", 0.7339, 0.5024, 0.0133], ["O", 0.7653, 0.9294, 0.5975], ["Si", 0.6587, 0.6983, 0.7188], ["O", 0.1486, 0.6271, 0.726], ["O", 0.3699, 0.5859, 0.8911], ["Si", 0.6725, 0.6308, 0.5161], ["Si", 0.6594, 0.4803, 0.7762], ["Si", 0.1389, 0.4193, 0.6574], ["O", 0.501, 0.4704, 0.6212], ["O", 0.5385, 0.9642, 0.831], ["Si", 0.1215, 0.0852, 0.5702], ["O", 0.9724, 0.2976, 0.9503], ["Si", 0.4376, 0.8574, 0.8417], ["O", 0.7282, 0.3067, 0.5723], ["O", 0.5893, 0.7023, 0.6175], ["O", 0.7671, 0.9523, 0.5158], ["O", 0.3352, 0.4385, 0.4375], ["Si", 0.3274, 0.136, 0.5148], ["O", 0.0522, 0.5428, 0.6567], ["O", 0.1755, 0.1809, 0.8472], ["Si", 0.7328, 0.2729, 0.7085], ["O", 0.5131, 0.4539, 0.7791], ["Si", 0.2682, 0.5405, 0.7258], ["O", 0.305, 0.8498, 0.7327], ["O", 0.9356, 0.3622, 0.6078], ["O", 0.3872, 0.6267, 0.7288], ["Si", 0.3376, 0.5429, 0.4758], ["Si", 0.6748, 0.3567, 0.5264], ["Si", 0.0515, 0.3497, 0.5774], ["O", 0.5594, 0.3408, 0.8756], ["O", 0.0014, 0.7594, 0.9607], ["O", 0.0739, 0.2191, 0.5571], ["O", 0.7134, 0.1259, 0.8207], ["Si", 0.2802, 0.2846, 0.8589], ["Si", 0.299, 0.9953, 0.7369], ["Si", 0.9917, 0.6715, 0.9192], ["O", 0.927, 0.9529, 0.7402], ["O", 0.7509, 0.7309, 0.5446], ["O", 0.6274, 0.5899, 0.6855], ["O", 0.7312, 0.4957, 0.5187], ["Si", 0.511, 0.7385, 0.5762], ["O", 0.3612, 0.2144, 0.8945], ["O", 0.2161, 0.4101, 0.8747], ["O", 0.9387, 0.5376, 0.9312], ["O", 0.3929, 0.1657, 0.6596], ["Si", 0.6695, 0.4404, 0.8731], ["O", 0.1722, 0.8595, 0.5807], ["O", 0.081, 0.2999, 0.6782], ["Si", 0.9074, 0.9283, 0.6108], ["Si", 0.4635, 0.1772, 0.7059], ["Lu", 0.0142, 0.1401, 0.7034], ["O", 0.509, 0.2741, 0.9544], ["O", 0.1071, 0.6507, 0.55], ["O", 0.5601, 0.8716, 0.5591], ["O", 0.2532, 0.4779, 0.9532], ["O", 0.9894, 0.0194, 0.5818], ["Si", 0.2877, 0.0642, 0.6499], ["Si", 0.8939, 0.8653, 0.7017], ["O", 0.0323, 0.4338, 0.5367], ["Si", 0.7087, 0.8729, 0.5542], ["O", 0.053, 0.5585, 0.47], ["Si", 0.4978, 0.6545, 0.9038], ["O", 0.761, 0.9484, 0.872], ["O", 0.9923, 0.7629, 0.6903], ["O", 0.3398, 0.9307, 0.6362], ["O", 0.5153, 0.7696, 0.8733], ["Lu", 0.1728, 0.9983, 0.8936], ["O", 0.7406, 0.5122, 0.6172], ["O", 0.0479, 0.18, 0.7694], ["O", 0.7658, 0.793, 0.7039], ["O", 0.264, 0.671, 0.4678], ["O", 0.6901, 0.6206, 0.7617], ["O", 0.4318, 0.0572, 0.4873], ["O", 0.3682, 0.2008, 0.5582], ["O", 0.9911, 0.8374, 0.5208], ["O", 0.7175, 0.3859, 0.7416], ["O", 0.1734, 0.3921, 0.6062], ["O", 0.1287, 0.6342, 0.9], ["O", 0.262, 0.9646, 0.9511], ["O", 0.4021, 0.2825, 0.7342], ["O", 0.7676, 0.3091, 0.6599], ["O", 0.7826, 0.4113, 0.9763], ["O", 0.3662, 0.8714, 0.444], ["Si", 0.6086, 0.5622, 0.6352], ["O", 0.9134, 0.9663, 0.6611], ["O", 0.6067, 0.1967, 0.7021], ["Si", 0.4155, 0.7601, 0.7489], ["O", 0.2779, 0.2417, 0.4815], ["O", 0.3089, 0.9071, 0.8587], ["O", 0.9591, 0.7896, 0.6019], ["O", 0.265, 0.4618, 0.6816], ["O", 0.6818, 0.6824, 0.4681], ["O", 0.5467, 0.7928, 0.7279], ["O", 0.2462, 0.048, 0.7803], ["Lu", 0.3954, 0.3855, 0.5724], ["O", 0.8645, 0.8317, 0.4511], ["Si", 0.3924, 0.3708, 0.7751], ["O", 0.7869, 0.9254, 0.9537], ["O", 0.8359, 0.1822, 0.7274], ["Si", 0.6492, 0.0377, 0.8549], ["O", 0.7921, 0.382, 0.8951], ["O", 0.2629, 0.4948, 0.5181], ["O", 0.7098, 0.4645, 0.8241], ["Si", 0.5082, 0.2312, 0.9053], ["O", 0.7219, 0.268, 0.4872], ["O", 0.5857, 0.1087, 0.8954], ["Si", 0.2716, 0.8121, 0.6154], ["O", 0.6402, 0.1072, 0.9873], ["O", 0.0344, 0.0107, 0.8251], ["O", 0.2119, 0.0461, 0.6965], ["O", 0.8951, 0.7582, 0.8932], ["O", 0.4852, 0.5601, 0.4685], ["O", 0.3653, 0.2957, 0.8175], ["O", 0.1825, 0.1036, 0.6175], ["Si", 0.0972, 0.6681, 0.6798], ["Si", 0.8751, 0.4054, 0.9369], ["Si", 0.8943, 0.9135, 0.4923], ["Si", 0.1121, 0.5404, 0.5164], ["O", 0.1331, 0.6206, 0.0025], ["O", 0.6152, 0.5623, 0.8968], ["O", 0.2708, 0.453, 0.7669], ["O", 0.1252, 0.1335, 0.9818], ["O", 0.5362, 0.6383, 0.5391], ["O", 0.5298, 0.3689, 0.528], ["O", 0.9652, 0.0324, 0.4758], ["O", 0.137, 0.1247, 0.4339], ["O", 0.887, 0.3884, 0.4466], ["O", 0.6433, 0.6052, 0.9929], ["Si", 0.7885, 0.3723, 0.6139], ["O", 0.2116, 0.046, 0.5313], ["O", 0.4825, 0.7126, 0.951], ["O", 0.4355, 0.047, 0.7288], ["O", 0.2043, 0.7313, 0.6511], ["O", 0.3679, 0.7328, 0.5882], ["Lu", 0.873, 0.0752, 0.7901], ["Si", 0.128, 0.1055, 0.8042], ["Si", 0.8615, 0.904, 0.908], ["O", 0.4188, 0.7711, 0.7993], ["Si", 0.2385, 0.5311, 0.9052], ["Si", 0.0549, 0.7828, 0.5622], ["O", 0.9881, 0.9765, 0.9097]]}, "definitions": "The barrier for holes is the channel's valence edge less the insulator's, and that for electrons is the insulator's conduction edge less the channel's. By our own rule, the glass's valence edge passes over one filled level for every 20 anions, which in oxides usually puts it 0.2 to 0.7 eV under the highest, and with nitrogen can put it further. Its conduction edge passes over up to as many empty levels that are spread over fewer than ten atoms.", "run_times": ["r²SCAN and HSE06 on the channel's crystal in our DFT code (8 atoms): 26 s on 16 vCPUs (Intel Xeon).", "melt, quench and vibrations of the glass with PET-MAD, 6 runs (115 atoms): 2,272 to 2,447 s each on 4 vCPUs (AMD EPYC).", "r²SCAN relaxation of the glass in our DFT code, 6 runs (115 atoms): 280 to 426 s each on 16 vCPUs (AMD EPYC, Intel Xeon).", "levels of the glass in our DFT code, once with HSE06 and twice with dielectric-dependent PBE0, 6 runs (115 atoms): 407 to 612 s each on 16 vCPUs (AMD EPYC, Intel Xeon).", "melt and quench of the insulator on the channel with PET-MAD, 10 runs (228 atoms): 899 to 1,506 s each on 16 vCPUs (AMD EPYC, Intel Xeon).", "r²SCAN relaxation of the stack in our DFT code, 10 runs (228 atoms): 119 to 189 s each on 16 vCPUs (AMD EPYC, Intel Xeon)."]}